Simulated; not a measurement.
{"formula": "MoMnRh14", "space_group": "P4/mmm", "property": "relaxed structure and formation energy", "method": {"name": "r²SCAN", "program": "dft", "known_error": "On magnetic metals in our tests, it missed measured formation enthalpies by 0.08 eV per atom and volumes by 2% on average. Its competing phases and elements may have used any of our builds. Put on one zero, their energies agreed within 0.13 meV per atom in nine of ten, but about one magnetic run in fifty ended in another state."}, "notes": ["A learned potential took the relaxation's first steps, and DFT finished it. No distortion of lower symmetry was looked for, except any that an order of spins or orbitals brings, so the crystal may be unstable against one.", "The hull is built from a list of measured and predicted phases of these elements, in the same method. Most of those were relaxed by a learned potential and then loosely by DFT, which in a few left the potential's cell as it was.", "In our tests the cohesive energies of 22 transition metals missed by 0.4 eV per atom on average, and a compound carries its elements' errors in proportion.", "The states at the Fermi level are averaged over about 0.1 eV.", "A label such as Rh1 counts that element's sites, in the structure's order.", "The formation energy is relative to bcc Mo, antiferromagnetic δ-Mn (lower in r²SCAN than its usual form) and fcc Rh.", "Our list of phases has no other structure of this formula, so none was compared.", "r²SCAN can give a metal moments that are too large, or that the real one lacks, and can choose the wrong order."], "values": {"formation_energy_eV_per_atom": -0.108, "energy_above_hull_meV_per_atom": 32, "cohesive_energy_eV_per_atom": 5.42, "band_gap_eV": 0.0, "states_at_fermi_level_per_eV_per_atom": 1.12, "unenhanced_sommerfeld_coefficient_mJ_per_K2_per_mol_of_atoms": 2.64, "density_g_per_cm3": 11.96, "volume_Å3_per_atom": 13.82, "magnetic_order": "antiferromagnetic", "kind_of_order_is_decided_in_this_method": true, "net_moment_μB_per_formula_unit": 0.0, "dimensions_of_bonding": 3, "is_polar": false, "nearest_neighbours_Å": {"Mo–Rh": 2.68, "Rh–Rh": 2.68, "Mn–Rh": 2.69}, "neighbours": {"Mo": "12 Rh (8 at 2.68 and 4 at 2.70 Å) [cuboctahedron]", "Mn": "12 Rh (8 at 2.69 and 4 at 2.70 Å) [cuboctahedron]", "Rh1, Rh2 and Rh3": "12 Rh at 2.69 to 2.70 Å [cuboctahedron]", "Rh4": "8 Rh at 2.69 Å, 2 Mo at 2.70 Å and 2 Mn at 2.70 Å [cuboctahedron]", "Rh5": "1 Mo at 2.68 Å, 10 Rh at 2.68 to 2.71 Å and 1 Mn at 2.69 Å [cuboctahedron]"}, "shortest_distances_of_other_pairs_Å": {"Mo–Mn": 3.81}, "lowest_mixture_of_other_formulas": [{"formula": "MoRh8", "space_group": "I4/mmm", "share_of_atoms": 0.5, "formation_energy_eV_per_atom": -0.137, "structure_is_from": "OQMD"}, {"formula": "MnRh7", "space_group": "Fm-3m", "share_of_atoms": 0.444, "formation_energy_eV_per_atom": -0.129, "structure_is_by_analogy": true}, {"formula": "MoMnRh6", "space_group": "P4/mmm", "share_of_atoms": 0.056, "formation_energy_eV_per_atom": -0.264, "structure_is_from": "Alexandria"}], "energy_above_that_mixture_meV_per_atom": 32}, "structure": {"cell": {"a": 5.393, "c": 7.6}, "sites": [["Mo", "1a", 0, 0, 0], ["Mn", "1c", 0.5, 0.5, 0], ["Rh", "1b", 0, 0, 0.5], ["Rh", "1d", 0.5, 0.5, 0.5], ["Rh", "2e", 0, 0.5, 0.5], ["Rh", "2f", 0, 0.5, 0], ["Rh", "8r", 0.2489, 0.2489, 0.2487]], "relaxed_in": "r²SCAN", "before_relaxation": {"source": "a calculated one from the Alexandria database", "space_group": "P4/mmm", "cell": {"a": 5.432, "c": 7.698}, "sites": [["Mo", "1a", 0, 0, 0], ["Mn", "1c", 0.5, 0.5, 0], ["Rh", "1b", 0, 0, 0.5], ["Rh", "1d", 0.5, 0.5, 0.5], ["Rh", "2e", 0, 0.5, 0.5], ["Rh", "2f", 0, 0.5, 0], ["Rh", "8r", 0.2499, 0.2499, 0.2475]]}}, "run_times": {"relaxation_and_ground_state": ["The learned potential PET-OMat, first guess at the structure, which DFT may not use (16 atoms): 6 s on 4 vCPUs (AMD EPYC).", "r²SCAN single point, 2 runs (16 atoms, spin-polarised): 56 s (36 k-points) and 1.9 min (192 k-points, light settings) on 4 vCPUs (Intel Xeon).", "r²SCAN relaxation, 2 runs (spin-polarised): 34 s (16 atoms, 245 k-points, 5 steps) and 50 s (32 atoms, 5×5×5 k-mesh, 4 steps) on 16 vCPUs (Intel Xeon).", "r²SCAN single point, 2 runs (16 atoms, spin-polarised, light settings): 41 s (192 k-points) and 42 s (200 k-points) on 4 vCPUs (Intel Xeon).", "r²SCAN single point, 10 runs (spin-polarised): from 17 s (16 atoms, 256 k-points, light settings) to 96 s (32 atoms, 600 k-points) on 16 vCPUs (Intel Xeon), summing to 8.0 min.", "r²SCAN single point with band energies (32 atoms, 600 k-points, bands at 61 k-points, spin-polarised): 2.7 min on 16 vCPUs (Intel Xeon).", "Together these used 3.5 vCPU-hours."]}}